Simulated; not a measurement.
{"formula": "Sc2Si", "space_group": "P4/nmm", "property": "magnetic ground state among collinear orders", "method": {"name": "r²SCAN", "program": "dft", "known_error": "On metals with no moment on V to Ni or in an f shell in our tests, it told rightly whether a magnet has a net moment or is an antiferromagnet in 4 of 7, gave moments to 7 of 18 that have no magnetic order, and made weak magnets' moments several times too large. Its competing phases and elements may have used any of our builds. Put on one zero, their energies agreed within 0.13 meV per atom in nine of ten, but about one magnetic run in fifty ended in another state."}, "structure": {"origin_choice": 2, "cell": {"a": 4.055, "c": 7.406}, "sites": [["Sc", "2a", 0.75, 0.25, 0], ["Sc", "2c", 0.25, 0.25, 0.3537], ["Si", "2c", 0.25, 0.25, 0.7301]], "relaxed_in": "r²SCAN", "starting_structure": "a calculated one from the Alexandria database"}, "values": {"magnetic_order": "none", "kind_of_order_is_decided_in_this_method": true, "net_moment_μB_per_formula_unit": 0.0}, "ground_state": {"method": "r²SCAN", "program": "dft", "energy_above_hull_meV_per_atom": 67}, "notes_on_the_results": {"notes": ["No lower state came from starting with parallel or opposed spins."]}}